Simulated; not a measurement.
{"formula": "CsBeCl3", "space_group": "C2/m", "property": "spin–orbit splittings at the band edges", "method": {"name": "r²SCAN with spin–orbit coupling", "program": "dft", "known_error": "In our tests on 11 semiconductors with no atom heavier than tellurium, r²SCAN's split-off energies were typically 5% under the measured ones (in Carrier and Wei, arXiv:cond-mat/0403409), while its gaps are usually too narrow, and its spin splittings have had only one test against measurement (Sakano et al., arXiv:1205.3005)."}, "notes": ["The bands, and so the gap, were made self-consistent with spin–orbit coupling, with no atom moved.", "The crystal has an inversion, which with time reversal keeps every level twofold, so no band's spins are split.", "Coordinates of k are in the reciprocal axes of the conventional cell.", "The remaining notes are on the crystal's structure and ground state.", "The gap of a halide in r²SCAN+rVV10 is typically 25 to 35% too narrow, by our tests."], "structure": {"cell": {"a": 11.082, "b": 8.97, "c": 5.521, "beta": 89.58}, "sites": [["Cs", "4i", 0.1764, 0, 0.7124], ["Be", "4g", 0, 0.3457, 0], ["Cl", "4i", 0.3976, 0, 0.1962], ["Cl", "8j", 0.1021, 0.2233, 0.2152]], "relaxed_in": "r²SCAN+rVV10", "starting_structure": "a calculated one from the Open Quantum Materials Database"}, "values": {"r²SCAN_gap_without_the_coupling_eV": 6.72, "r²SCAN_gap_with_the_coupling_eV": 6.72, "valence_top_at": "near k = (0.04, 0.46, 0.48)", "conduction_bottom_at": "Γ", "valence_spin_splitting_meV": 0, "valence_spin_splitting_coefficient_α_eV_Å": 0, "conduction_spin_splitting_meV": 0, "conduction_spin_splitting_coefficient_α_eV_Å": 0}, "ground_state": {"method": "r²SCAN+rVV10", "program": "dft", "energy_above_hull_meV_per_atom": 0, "magnetic_order": "none"}, "notes_on_the_results": {"notes": ["Without the coupling, neither edge is a threefold level that lies clear of the other bands, so no split-off energy is given.", "The remaining notes are on the crystal's structure and ground state.", "An estimate puts this formula's other structure higher. It rests on a stored DFT result in the DFT code's r²SCAN, shifted by a fit to the scale of the DFT code's r²SCAN+rVV10. Only the shift depends on a structure that a learned potential relaxed."]}, "run_times": {"this_property": ["r²SCAN single point, 2 runs (10 atoms): 7 s (147 k-points) and 9 s (30 k-points) on 4 vCPUs.", "r²SCAN single point with band energies, 2 runs (10 atoms, 30 k-points): 11 s (bands at 28 k-points) and 27 s (bands at 77 k-points) on 4 vCPUs (Intel Xeon).", "r²SCAN+SOC single point with band energies (10 atoms, 30 k-points, with a search for the band edges over many further k-points): 13 s on 16 vCPUs (Intel Xeon).", "Together these used 7.1 vCPU-minutes."]}}